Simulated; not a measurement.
{"formula": "Ba2Ni(BO3)2", "space_group": "C2/m", "property": "band gap and magnetic moments under pressure", "method": {"name": "r²SCAN+U (U = 2.4 eV on Ni), from cells of slightly less and more volume with the shape and atoms relaxed, at 0 K", "program": "dft", "known_error": "In our tests of r²SCAN on nine mostly stiff crystals without moments, the gap's dE/d ln V was on average 1.0 eV from the measured one and its dE/dP 7 meV per GPa, though a soft crystal's error per GPa can be many times that, and those tests say nothing of a magnet's slopes."}, "notes": ["The remaining notes are on the crystal's structure and ground state.", "In our tests on oxides of divalent Mn or Ni, the gap in r²SCAN with a U was mostly too narrow, by up to 1.8 eV.", "r²SCAN+U can choose the wrong magnetic order, or give one to a crystal that really has none."], "caution": "Some of these results are doubtful; see the notes after them.", "structure": {"cell": {"a": 9.321, "b": 5.301, "c": 6.242, "beta": 117.97}, "sites": [["Ba", "4i", 0.218, 0, 0.6741], ["Ni", "2a", 0, 0, 0], ["B", "4i", 0.4189, 0, 0.2271], ["O", "4i", 0.2631, 0, 0.2012], ["O", "8j", -0.002, 0.2741, 0.2409]], "relaxed_in": "r²SCAN+U (U = 2.4 eV on Ni)", "starting_structure": "a calculated one from the Open Quantum Materials Database"}, "values": {"gap_slope_with_pressure_meV_per_GPa": 40.1, "gap_slope_with_log_volume_eV": -3.41, "least_direct_gap_slope_with_log_volume_eV": null, "log_moment_slope_with_log_volume": -0.02, "hydrostatic_bulk_modulus_GPa": 84.8}, "ground_state": {"method": "r²SCAN+U", "program": "dft", "energy_above_hull_meV_per_atom": 5, "band_gap_eV": 3.86, "magnetic_order": "antiferromagnetic"}, "notes_on_the_results": {"notes": ["With 2% less and more volume (steps of 0.02 in ln V), and the shape and atoms relaxed, in the same magnetic order, the pressure changes by +1.84 and −1.56 GPa, which is a bulk modulus of 84.8 GPa. Each 1% of volume changes a by 0.28%, b by 0.01% and c by 0.53%, and the angles too.", "The r²SCAN+U gap changes by +65 meV when squeezed and by −71 meV when stretched, so dE/d ln V is −3.41 eV and dE/dP is 40.1 meV per GPa.", "The least direct gap changes by +51 meV when squeezed and by −78 meV when stretched. Those make no single slope. The squeezed side alone gives a dE/d ln V of −2.55 eV and the stretched side −3.88, and neither counts as a result.", "The integral of the spin density's size, which is 0.18 μB per atom, changes by +0.03% when squeezed and by −0.04% when stretched, so d ln m/d ln V is −0.02."]}, "run_times": {"this_property": ["r²SCAN+U relaxation in a fixed cell, 11 runs (22 atoms, 144 k-points, spin-polarised): from 34 s (3 steps) to 66 s (6 steps) on 16 vCPUs (AMD EPYC), summing to 9.1 min.", "r²SCAN+U single point with band energies, 3 runs (22 atoms, 144 k-points, bands at 83 k-points, spin-polarised): 34 to 36 s each on 16 vCPUs (AMD EPYC), summing to 1.7 min.", "Together these used 2.9 vCPU-hours."]}}